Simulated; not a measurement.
{"fragment": "COH", "formula": "CHO", "face": "θ-CuAl₂(001)", "about": "Part of a network of reactions for the thermal atomic layer deposition of CuAl2 on itself. The slab was cut from the crystal at rev-vdW-DF2's lattice (a = 6.044, c = 4.870 Å), and is 7.1 Å thick, with its lowest 55% of atoms held and Al outermost. In rev-vdW-DF2 it had the lowest surface energy of 29 endings of 9 low-index faces that aren't polar, each in its smallest cell, at chemical potentials midway between those of the film's equilibria with its two neighbouring solids. In rev-vdW-DF2's tests of this slab with Cl, CO and an adatom, a finer k-mesh than the energies' moved an energy of adsorption by up to 0.07 eV (5.8%), a wider cell (where the site was the same) by 0.02 eV (1.8%), and more held layers by 0.10 eV (8.0%), where the percentages are of those energies' mean size. The film is taken to be this form of the crystal, though it may grow in another, or be amorphous.", "method": "Plane-wave PAW DFT. rev-vdW-DF2 made the structures and vibrations, from starts that learned potentials proposed, and r²SCAN+rVV10, optB88-vdW and RPBE are single points on those structures. optB88-vdW is close kin to rev-vdW-DF2, so their agreement shows little, and RPBE has no dispersion, so it binds large fragments too weakly. A star marks what is adsorbed. Each fragment is alone in its cell on a clean face, where a film that grows is crowded and rough. Energies are electronic, with no zero-point energy unless they say so. The slab is Al64Cu24, with its lowest 48 atoms held, in a cell of 1.46 nm² by 22.5 Å, with a dipole correction. Its k-mesh is 3×3 for structures and 3×3 for energies, which are extrapolated from a Gaussian smearing of 0.2 eV. Each energy had a search for lower electronic states. rev-vdW-DF2's also tested for a magnet, and the other methods have spin only where it found one. Free molecules and solids were relaxed in rev-vdW-DF2 too, in cells and meshes of their own, and each method has one cutoff for them and the slab. Atoms count as bonded within 1.22 times the sum of their covalent radii plus 0.1 Å, and hollows of different stacking aren't told apart. Wavenumbers are with the slab held still, so by the reduced mass the stretch of a bond to one of its atoms is too low, by up to about half where that atom is much the lighter.", "search": "The learned potential PET-MAD relaxed 40 starts, which were made by docking it at random sites. It then tried 16 changes to the lowest. Another learned potential relaxed 96 more starts. DFT relaxed 3 of the proposed structures.", "known_errors": ["Against 9 binding energies of H, O and small molecules on Ru, Rh and Ir, derived from measurements, the mean absolute error was 0.33 eV (29% of the mean size) in rev-vdW-DF2, 0.49 (43%) in r²SCAN+rVV10, 0.33 (29%) in optB88-vdW and 0.29 (25%) in RPBE. In rev-vdW-DF2, all of them were too strong. RPBE's error is mostly that of NH₃ and two alkanes, which it binds too weakly or not at all. In rev-vdW-DF2, 7 differences between them of over 0.2 eV (0.61 on average) were 25% off, and 100% had the right sign. So rev-vdW-DF2 missed our pass mark (0.2 eV and 25%, with differences under 50% off and 85% right in sign). Trends between faces are barely tested. No measured case had a halogen, a precursor or a large ligand, or was on Mo or a compound.", "A random 75 early fragments were searched again, about three times as hard and from another seed. In rev-vdW-DF2 that found a state over 0.1 eV lower (3% of a mean formation energy) in 6 of them, by at most 0.8 eV. The larger ones among them had had about 50 to 65 starts on PET-MAD, where later ones have 112."], "first_starts_that_became_something_else_on_PET-MAD": {"CO* + H*": 2}, "formation_energy_eV": {"reaction": "CH4(g) + H2O(g) → COH* + 2.5 H2(g)", "rev-vdW-DF2": 2.04, "r²SCAN+rVV10": 2.27, "optB88-vdW": 1.92, "RPBE": 2.43, "range": "0.51 eV, 24% of their mean size (0.35 eV without RPBE)", "signs": "agree"}, "in_rev-vdW-DF2": {"bonded": "C to 3 Al", "bonds_to_the_slab_Å": {"C1–Al(s)": [2.01, 2.04, 2.06]}, "own_bonds_Å": {"C1–O2": 1.41, "O2–H3": 0.97}, "bader_charge_e": -1.87, "bader_charges_e": {"C1": -1.36, "O2": -1.05, "H3": 0.54}, "work_function_eV": {"clean": 4.06, "with_it": 4.07}, "largest_move_of_a_slab_atom_Å": 0.58, "wavenumbers_cm-1": "141 145 209 330 430 459 972 1199 3616", "poses_and_their_eV_above_it_on_the_structures_mesh": [["C to 3 Al", 0.0], ["C to 3 Al; O to 1 Al", 0.25]], "structure_Å": "C1 0.00 0.00 1.32; O2 -0.17 -0.29 2.69; H3 -0.37 0.53 3.17; Al(s) 0.55 -1.51 0.10; Al(s) 1.29 1.32 0.39; Al(s) -1.53 0.57 0.09"}, "run_times": ["a search for a fragment's poses with the learned potential PET-MAD (91 atoms): 200 s on 16 vCPUs (AMD EPYC).", "relaxations with a learned potential, and not DFT (91 atoms): 17 s on one shared H100.", "rev-vdW-DF2 relaxation of a slab, 4 runs (88 to 91 atoms): 45 to 123 s each on 16 vCPUs (AMD EPYC).", "rev-vdW-DF2 single point on a slab, with a search for lower electronic states, 3 runs (88 to 91 atoms): 23 to 291 s each on 16 vCPUs (AMD EPYC).", "r²SCAN+rVV10 single point on a slab, with a search for lower electronic states, 2 runs (88 to 91 atoms): 96 to 144 s each on 16 vCPUs (AMD EPYC).", "optB88-vdW single point on a slab, with a search for lower electronic states, 2 runs (88 to 91 atoms): 29 to 55 s each on 16 vCPUs (AMD EPYC).", "RPBE single point on a slab, with a search for lower electronic states, 2 runs (88 to 91 atoms): 28 to 42 s each on 16 vCPUs (AMD EPYC).", "rev-vdW-DF2 force constants of an adsorbate by finite differences in the DFT code (91 atoms): 403 s on 16 vCPUs (AMD EPYC)."]}